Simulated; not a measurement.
{"formula": "Sc3Zr2In3", "space_group": "Immm", "property": "Bader charges", "method": {"name": "r²SCAN, with Bader's analysis of the density", "program": "our DFT code", "known_error": "In our tests on over 100 crystals, our DFT code's and VASP's mean charges of an element differed by 0.01 e in the median, and by about 0.3 e at most, in perchlorates, where our DFT code's match a calculation with all the electrons."}, "notes": ["Sites are numbered by element in the order of the structure's list, and are given only where an element's atoms differ by 0.05 e or more.", "A Bader charge is not an oxidation state: in a salt it's usually smaller, and in an alloy it also counts how the atoms share the space.", "Our own script averages the atoms' charges, and gives any maximum of the density on a bond between two like atoms of a non-metal or metalloid to those atoms.", "Electrons between the atoms, as in an electride, count as an atom's unless the density has a maximum there."], "caution": "The crystal's structure or ground state is in some doubt; see the notes after the results.", "values": {"mean_charges_e": {"Sc": 1.25, "Zr": 0.31, "In": -1.46}, "charges_of_unlike_sites_e": {"In1": -1.3, "In2": -1.53}, "mean_basin_volumes_Å3": {"Sc": 13.8, "Zr": 22.3, "In": 31.5}}, "structure": {"cell": {"a": 4.297, "b": 4.457, "c": 18.841}, "sites": [["Sc", "2a", 0, 0, 0], ["Sc", "4j", 0.5, 0, 0.3787], ["Zr", "4i", 0, 0, 0.2454], ["In", "2c", 0.5, 0.5, 0], ["In", "4j", 0.5, 0, 0.1279]], "relaxed_in": "r²SCAN", "starting_structure": "a calculated one from the Alexandria database"}, "ground_state": {"method": "r²SCAN", "program": "our DFT code", "energy_above_hull_meV_per_atom": 21, "magnetic_order": "antiferromagnetic", "kind_of_order_is_decided_in_this_method": false}, "notes_on_the_results": {"notes": ["The remaining notes are on the crystal's structure and ground state.", "The magnetic order is undecided, since the lowest states are too close to rank with confidence. DFT often gives a metal weak moments that the real one lacks, so this one's may not be real."]}, "run_times": {"this_property": ["Our DFT code, r²SCAN single point with Bader charges (16 atoms, 288 k-points, spin-polarised): 84 s on 16 vCPUs (AMD EPYC)."]}}